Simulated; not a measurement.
{"formula": "AgZn4Al", "space_group": "C2/c", "property": "orbital make-up of the electronic states", "method": {"name": "r²SCAN, with Löwdin's projections of the states", "program": "our DFT code", "known_error": "In our tests on 61 crystals, our DFT code and VASP agreed within 0.05 eV on a centre and 1 point on a share nine times in ten, but another choice of orbitals often changes a share by 10 to 60% of itself, and typically moves a centre by 0.1 eV, or by 0.3 for an early metal's d and 0.7 for a metal's p."}, "notes": ["Our DFT code projects the states on free atoms' orbitals, made orthogonal by Löwdin's method, and our own script averages over energy, so counts and shares are approximate.", "A shell's centre is the mean energy of the middle 80% of its filled states, over all its element's atoms, and its marks are the means around their 10% and 90% points. Its count includes its share of the bonds, so a formally empty shell has one too.", "In our tests against measurement (in arXiv:1505.05245 and arXiv:2007.11150), r²SCAN put the d states of Zn and Cd 1.6 to 3.2 eV too high.", "Energies are from the Fermi level, and states are counted down to −12 eV, or −17 for Zn 3d and Al 3p. A shell may have gaps between its marks, so its centre is a mean and needn't be a level. Weight in a distant band can pull a mark far out, and the centre too.", "Densities of states are of both spins, and are converged to about 5%, except beside narrow peaks and in dips. Those at the Fermi level are averaged over about 0.1 eV, so beside a steep edge they take in its tail."], "caution": "Some of these results are doubtful; see the notes after them.", "values": {"filled_shells": {"Ag 4d": {"electrons_per_atom": 9.8, "centre_eV": -5.81, "lower_mark_eV": -7.1, "upper_mark_eV": -4.6}, "Zn 3d": {"electrons_per_atom": 10.0, "centre_eV": -7.91, "lower_mark_eV": -8.5, "upper_mark_eV": -7.3}, "Al 3p": {"electrons_per_atom": 3.3, "centre_eV": -3.9, "lower_mark_eV": -8.2, "upper_mark_eV": -0.9}}, "states_at_the_fermi_level_per_eV_per_atom": 0.21, "mean_states_per_eV_per_atom_in_ranges_from_the_fermi_level": {"−1.5 to 0 eV": 0.26, "−0.3 to 0 eV": 0.24, "0 to 0.3 eV": 0.21, "0 to 1.5 eV": 0.26}, "shares_at_the_fermi_level_percent": {"Al 3p": 23, "Ag 4d": 3, "Zn 3d": 2, "the rest": 73}, "states_at_the_fermi_level_per_eV_per_atom_of_its_element": {"Ag 4d": 0.034, "Zn 3d": 0.006, "Al 3p": 0.28}}, "structure": {"cell": {"a": 7.959, "b": 5.278, "c": 9.204, "beta": 106.91}, "sites": [["Ag", "4e", 0, 0.6427, 0.25], ["Zn", "8f", 0.0854, 0.2621, 0.4942], ["Zn", "8f", 0.1633, 0.1305, 0.2509], ["Al", "4c", 0.25, 0.25, 0]], "relaxed_in": "r²SCAN", "starting_structure": "a calculated one from the Alexandria database"}, "ground_state": {"method": "r²SCAN", "program": "our DFT code", "energy_above_hull_meV_per_atom": 50, "magnetic_order": "none"}, "notes_on_the_results": {"notes": ["Within 1.5 eV of the Fermi level the density of states, per eV and atom and averaged over about 0.1 eV, is highest (0.32) at the upper end of that range. Within 1.5 eV of the Fermi level it is lowest (0.21) at the Fermi level.", "The rest of the states lies in shells that aren't named, such as most elements' outer s, or in no orbital, as between the atoms. At the Fermi level it is so large that the named shells are a poor description. Most metals' empty p shells aren't projected on, so their neighbours' counts and shares take in part of that weight."]}, "run_times": {"this_property": ["Our DFT code, r²SCAN single point with density of states (12 atoms, 256 k-points, 1,800-point k-mesh for the density of states): 36 s on 16 vCPUs (AMD EPYC)."]}}